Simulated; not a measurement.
{"formula": "SbSeI", "space_group": "Pnma", "property": "the optical frequencies, with the atoms that move in each", "method": {"name": "lattice dynamics at Γ, starting from the crystal as relaxed in optB86b-vdW", "program": "VASP 6.6.1", "run_in": "optB86b-vdW", "as_run": ["VASP calculated the vibrations at Γ from displacements in optB86b-vdW, for the relaxed crystal."], "in_general": "The harmonic frequencies at the zone centre of the primitive cell are calculated in the ground state's own method and magnetic order, for a metal or an insulator. They leave out the longitudinal shift, anharmonicity and the rest of the zone, so they can't show that a crystal is stable. Against 15 or more crystals' measurements, r²SCAN's and HSE06's highest frequency was typically 2 or 3% off, more if soft. Our DFT code gives the force constants, or VASP the forces on displaced atoms, from which our own scripts take them. The scripts impose the crystal's symmetry and the acoustic sum rule, and find the modes."}, "notes": ["VASP calculated the vibrations at Γ from displacements in optB86b-vdW, for the relaxed crystal."], "values": {"lowest_optical_vibration_at_Γ_in_cm⁻¹": 26, "highest_vibration_at_Γ_without_the_longitudinal_shift_in_cm⁻¹": 203}, "structure": {"cell": {"a": 8.725, "b": 4.138, "c": 10.532}, "sites": [["Sb", "4c", 0.1208, 0.25, 0.1285], ["Se", "4c", 0.332, 0.25, 0.4516], ["I", "4c", 0.0171, 0.25, 0.6737]], "relaxed_in": "optB86b-vdW", "starting_structure": "a measured one from the Crystallography Open Database"}, "notes_on_the_results": {"notes": ["Optical vibrations at Γ in cm⁻¹, each with the element that has the largest share of its kinetic energy: 26 (60% Sb), 32 (48% I), 41 (58% I), 45 (53% Sb), 45 (61% I), 49 (51% Sb), 50 (87% Sb), 54 (79% Sb), 58 (72% I), 59 (76% I), 59 (89% I), 62 (68% I), 70 (55% I), 71 (91% I), 74 (84% I), 92 (43% Sb), 94 (52% I), 100 (49% Sb), 100 (58% I), 109 (38% Sb), 118 (40% Se), 125 (76% Se), 126 (78% Se), 134 (95% Se), 136 (93% Se), 166 (65% Se), 172 (64% Se), 176 (58% Se), 179 (49% Sb), 198 (70% Se), 203 (57% Se), 203 (70% Se), 203 (61% Se). In a polar crystal these are the transverse frequencies.", "Each element's frequency in cm⁻¹, if one of its atoms moved in every primitive cell, all in step, with the other atoms held, as a root mean square over sites and directions: Sb 111, Se 145 and I 70. The root mean square of all the frequencies at Γ, with the three acoustic ones as zero, is 113 cm⁻¹."]}, "run_times": {"this_calculation": ["VASP, optB86b-vdW forces in one displaced cell for Γ phonons, 24 runs (12 atoms): from 2.5 min (72 k-points) to 12 min (240 k-points) on 16 vCPUs, summing to 2.4 h."]}}